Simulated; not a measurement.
{"formula": "Cu2Ge3O8", "space_group": "C2/m", "property": "electronic permittivity and Born charges", "method": {"name": "HSE06 perturbation theory, with the ions held, on the structure from r²SCAN, in its magnetic order and averaged over that order's domains", "program": "dft", "known_error": "In our tests of HSE06 on 15 magnetic insulators, beside four in which it gave no value or didn't finish, the electronic permittivity was typically 6% from the measured one, and no crystal's mean error was much over 10%, except in two compounds of Eu, whose values were 20 and 51% too high."}, "notes": ["The indices and the reflectance, at normal incidence, hold well below the gap and above the vibrations, and the polarisability is by Clausius and Mossotti's relation. A single permittivity is a mean over directions, and the single index and the reflectance follow from the mean electronic permittivity. The principal indices are listed lowest first, and the birefringence is their spread.", "Tensors have x along a and y in the plane of a and b, and a Born tensor is that of the atom at its site's listed position, with a row for each direction of the field. An element's sites are numbered in the structure's order.", "The structure's stability wasn't tested in HSE06.", "The remaining notes are on the crystal's structure and ground state.", "r²SCAN can choose the wrong magnetic order, or give one to a crystal that really has none."], "caution": "Some of these results are doubtful; see the notes after them.", "structure": {"cell": {"a": 9.783, "b": 5.63, "c": 4.956, "beta": 101.15}, "sites": [["Cu", "4i", 0.2806, 0, 0.9314], ["Ge", "2a", 0, 0, 0], ["Ge", "4h", 0, 0.2616, 0.5], ["O", "4i", 0.0962, 0, 0.3633], ["O", "4i", 0.3954, 0, 0.6084], ["O", "8j", 0.1169, 0.2269, 0.868]], "relaxed_in": "r²SCAN", "starting_structure": "a calculated one from the Alexandria database"}, "values": {"electronic_permittivity": 3.88, "refractive_index": 1.97, "principal_refractive_indices": [1.905, 1.955, 2.047], "birefringence": 0.142, "reflectance_below_the_gap": 0.107, "electronic_polarisability_Å3_per_formula_unit": 15.7, "electronic_permittivity_tensor": [[3.71, 0, 0.1], [0, 4.19, 0], [0.1, 0, 3.74]], "born_charges_e": [{"site": "Cu", "mean": 2.27, "tensor": [[2.47, 0, 0.09], [0, 2.58, 0], [0.18, 0, 1.76]]}, {"site": "Ge1", "mean": 3.88, "tensor": [[3.93, 0, -1.28], [0, 3.68, 0], [-0.29, 0, 4.01]]}, {"site": "Ge2", "mean": 3.86, "tensor": [[2.78, 0, 0.7], [0, 4.4, 0], [0.04, 0, 4.42]]}, {"site": "O1", "mean": -2.03, "tensor": [[-1.5, 0, 0.05], [0, -2.21, 0], [0.21, 0, -2.38]]}, {"site": "O2", "mean": -1.93, "tensor": [[-1.79, 0, 0.35], [0, -2.28, 0], [0.47, 0, -1.71]]}, {"site": "O3", "mean": -2.06, "tensor": [[-1.96, -0.22, -0.27], [-0.3, -2.17, 0.12], [-0.38, 0.06, -2.05]]}]}, "ground_state": {"method": "r²SCAN", "program": "dft", "energy_above_hull_meV_per_atom": 81, "magnetic_order": "antiferromagnetic"}, "notes_on_the_results": {"notes": ["Where the gap without exact exchange is narrow or closed, as it is here, HSE06's electronic permittivity can be far off.", "The remaining notes are on the crystal's structure and ground state.", "Without a U, the gap in r²SCAN of a compound with moments on an open d shell can be several times too narrow."]}, "run_times": {"this_property": ["HSE06 single point (26 atoms, 32 k-points, spin-polarised): 80 s on 16 vCPUs (Intel Xeon 6975P-C).", "HSE06 DFPT permittivity and Born charges with their ground state (26 atoms, 32 k-points, further k-points of its own for the field's response, spin-polarised): 9.5 min on 32 vCPUs (AMD EPYC).", "Together these used 5.4 vCPU-hours."]}}